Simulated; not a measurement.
{"formula": "SrRh2InSn", "space_group": "P4/nmm", "property": "plasma frequency and Fermi velocity", "method": {"name": "r²SCAN", "program": "The DFT code and BoltzTraP2 26.3.1", "known_error": "In our tests on 28 metals, its plasma frequencies missed the measured ones by 13% in the median and were mostly too high, most of all in the magnets Fe and FeSn, at 1.7 and 2.6 times the measured."}, "notes": ["BoltzTraP2 interpolated the bands from 267 irreducible k-points. The sums over the Fermi surface are at 300 K, without spin–orbit coupling. The plasma frequency is Drude's, unscreened. All electrons are taken to have one mean free path λ, which isn't calculated. Correlations that make electrons heavier are left out."], "values": {"plasma_frequency_eV": 4.0, "rms_fermi_velocity_1e5_m_per_s": 5.5, "resistivity_times_mean_free_path_1e-16_ohm_m2": 18.0, "lowest_plasma_frequency_eV": 3.68, "highest_plasma_frequency_eV": 4.15, "resistivity_times_mean_free_path_along_best_axis_1e-16_ohm_m2": 15.9, "resistivity_times_mean_free_path_along_worst_axis_1e-16_ohm_m2": 24.7}, "structure": {"origin_choice": 2, "cell": {"a": 4.493, "c": 10.98}, "sites": [["Sr", "2c", 0.25, 0.25, 0.2448], ["Rh", "2a", 0.75, 0.25, 0], ["Rh", "2c", 0.25, 0.25, 0.6373], ["In", "2b", 0.75, 0.25, 0.5], ["Sn", "2c", 0.25, 0.25, 0.8761]], "relaxed_in": "r²SCAN", "starting_structure": "a calculated one from the Open Quantum Materials Database"}, "ground_state": {"method": "r²SCAN", "program": "dft", "energy_above_hull_meV_per_atom": 0, "magnetic_order": "none"}, "notes_on_the_results": {"notes": ["The plasma frequency is 4.15 eV in the ab plane and 3.68 along c, with a root mean square of 4.00. On their own k-mesh, these sums have 0.45 states per eV and atom at the Fermi level.", "The resistivity times λ is 15.9 × 10⁻¹⁶ Ω m² in the ab plane and 24.7 along c, with a harmonic mean of 18.0.", "The remaining notes are on the crystal's structure and ground state.", "The crystal's relaxation began in space group P2_1/m with 10 atoms in the primitive cell, and ended within 0.03 Å of the higher symmetry of space group P4/nmm."]}, "run_times": {"this_property": ["r²SCAN single point with band energies, 3 runs (10 atoms, 196 k-points): from 13 s (bands at 99 k-points) to 20 s (bands at 320 k-points) on 16 vCPUs (AMD EPYC), summing to 47 s.", "BoltzTraP2, band interpolation and Boltzmann transport, 2 runs (10 atoms, 11 bands): 4 s (99 irreducible k-points) and 5 s (267 irreducible k-points) on 4 vCPUs (AMD EPYC).", "Together these used 13 vCPU-minutes."]}}